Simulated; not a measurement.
{"reaction": "[TaF₅(OH)]⁻ + HF ⇌ [TaF₆]⁻ + H₂O", "what": "Exchange of hydroxide, oxide or water for HF, to give Ta(V) with 6 × fluoride, at a net charge of −1", "ligand": {"name": "fluoride", "as_a_neutral_molecule": "HF", "SMILES_without_its_movable_protons,_and_with_its_donors_numbered": "[F-:1]"}, "about": "An equilibrium in water at 25 °C and infinite dilution, of the sort that decides what wet etches, cleans and polishes dissolve and keep in solution. A complex here has one central atom, and is given in its lowest form found, with whatever number of bound waters that has. Ions and ligands are crossed to fill series, so many of these species would really precipitate, polymerise or react further, or form too slowly to be seen, and none of that is considered.", "series": ["Exchange of hydroxide, oxide or water for HF, to give M(V) with 6 × fluoride, at a net charge of −1", "Exchange of hydroxide, oxide or water for L, with a charge of 0, to give Ta(V) with 6 × L, at a net charge of −1", "Exchange of hydroxide, oxide or water for HF, to give Ta(V) with n × fluoride, at a net charge of −1", "Exchange of hydroxide, oxide or water for HF, to give Ta(V) with 6 × fluoride, at a net charge of q"], "method": {"solvent": "There are two models of the water, both inside a continuum. The fuller one gives each solute 12 explicit outer waters, beyond any that are bound to its centre. The other has no outer waters. The continuum has no hydrogen bonds, and hydrates small or highly charged ions too weakly, so without outer waters a reaction that neutralises charge is often too favourable by many powers of ten.", "structures": "The learned potential OrbMol-v2, with a cheap continuum and corrections from DFT, searched the number of bound waters, the donors, the protons' places, the shape and the conformation. The lowest forms were then relaxed in B3LYP-D4 by PySCF, in C-PCM water with SMD's radii, with def2-SVP on H to F, def2-TZVP on heavier atoms (less the main groups' f functions), and diffuse functions on N, chalcogens and halogens. They were ranked by their free energy in ωB97M-V, the main method, less 8 kJ/mol for each bound water, which is our estimate of its gain from outer waters. The lowest was given outer waters, as were any close second and any likely form with one or two more bound waters, which may last only among outer ones. The lowest of those was then taken, by that method and the potential's vibrations, or by DFT's own where those were in doubt. It's used in every method. The model with no outer waters uses the form from which that cluster was begun, which needn't be its own lowest. Except under its clusters, a species is described below as it is with no outer waters.", "outer_waters": "The learned potential searched about 250 arrangements of the outer waters on that form, and B3LYP-D4 relaxed the whole of the likeliest cluster in which the solute keeps its protons and ligands. Its vibrations are from one-sided differences of DFT's forces, less the potential's estimate of their anharmonic error. A solute X has the chemical potential of X(H₂O)₁₂, less that of (H₂O)₁₂ at a twelfth of the liquid's concentration. One minimum so stands for the liquid's many arrangements. Bound waters may come off as it relaxes, which leaves more than 12 outer ones, and those further ones are subtracted at water's own chemical potential. The solute's conformation isn't searched again among the waters, so it may keep an inner hydrogen bond that they would really open. A free ligand, or an ion with only water's ligands, usually has the mean of two or three independent searches. Any CCSD(T) value with outer waters is ωB97M-V's, plus what CCSD(T) changes in the reaction without them, in which each proton is for this counted as H₃O⁺ less H₂O. There is none if a species has another form among the waters.", "free_energies": "All methods share the terms for nuclear motion: a rigid rotor with B3LYP-D4's unscaled harmonic vibrations, from differences of its forces, with Grimme's free-rotor entropy for modes under about 100 cm⁻¹. Small imaginary wavenumbers, which waters' nearly free turns often give, count as real. The terms include the spin's multiplicity and the symmetry number, which for a complex and its clusters is that of its donors on the nearest ideal polyhedron, halved if it's chiral and its ligand isn't. A linear complex has the whole molecule's, if that is larger. Other forms, conformers and orbital degeneracy aren't counted. Solutes are at 1 mol/L, and water is the pure liquid.", "stand_ins": "So it searched again, with a closed-shell element standing in for the centre, for the forms and outer waters of [TaF₅(OH)]⁻, and for the forms and outer waters of [TaF₆]⁻. DFT relaxed both results with the real element, and the second was taken if it was clearly lower or a new form.", "energies": "Final energies are single points by PySCF, in the def2-TZVPD basis with density fitting, in SMD's continuum of water at 25 °C, with SMD18's radii for Br and I and at least 2 Å for each metal. Elements past Kr have def2's scalar-relativistic core potentials, and there is no other relativity, no spin–orbit coupling and no counterpoise correction. The second continuum is C-PCM, with 1.2 times the van der Waals radii (1.32 Å for H, and at least 2.4 Å for metals) and no surface tensions. The values in a vacuum are on the same structures. There most ions with two or more negative charges don't bind their last electrons, which only the basis holds in. CCSD(T) is a composite estimate of its basis limit in a vacuum, with ωB97M-V's solvation energy added: Hartree–Fock in quadruple zeta, MP2's correlation extrapolated from triple and quadruple zeta (both by PySCF), and Psi4's DLPNO-CCSD(T) less its local MP2 in triple zeta, with its normal cut-offs, but for a tight one on pairs and looser ones on triples. The bases are jun-cc-pV(n+d)Z for H, B to F and Al to Cl, cc-pwCVnZ for the d block, and aug-cc-pwCVnZ less its highest diffuse shell for the heavier p block, with core potentials from Cu on. The d block's outer cores and the heavier p block's d shells are correlated, and other cores are frozen. On 14 small reactions of ours, the local approximation was 0.014 eV (0.6% of their mean size) from canonical CCSD(T) on average, and at most 0.04 eV (3%), and bound every complex a little too weakly. The local approximation can err more for a metal's oxo ions than for other species. On seven such reactions it was within 0.04 eV of canonical CCSD(T) for four, and off by 1.0, 2.2 and 2.3 powers of ten for the rest, the last being for HMnO₄'s pKa with no outer waters, which it puts at −2.0 against the canonical −4.3 (about 50% off).", "water": "With outer waters, a water molecule's chemical potential is the step from (H₂O)₁₂ to (H₂O)₁₃, by the means of about 16 searches of each. Without them, it's that of one molecule in the continuum, at 55.34 mol/L.", "properties": "Charges, spins and Wiberg's bond orders are of ωB97M-V's orbitals in SMD, in intrinsic atomic orbitals that are built on the free atoms' Hartree–Fock orbitals. The frontier levels are that calculation's too, where the lowest empty one is often a diffuse state, and the dipole is about the centre of mass.", "tests": "Of 464 species that were searched again with twice the starts, 13 came out over 14 kJ/mol lower with outer waters, which is 2.5 powers of ten in a constant, and 13 as much higher. The largest fall was 25 kJ/mol. Of 925 searches of outer waters on ions that had several, 1 ended over 25 kJ/mol above their middle one, or the lower of two. Such a stray is left out, but wouldn't be noticed in a complex with a ligand, which nearly always has only one. In 189 reactions with no outer waters, ωB97M-V/def2-QZVPPD was 2.9 kJ/mol from the main method on average (4.2% of their free energies' mean size). In 189 reactions with no outer waters, ωB97M-V by Psi4 was 0.9 kJ/mol from the main method on average (1.3% of their free energies' mean size).", "runs": "The runs below include those on rival forms, whose warnings needn't apply to the forms that are used."}, "results": [{"model": "with 12 outer waters", "equation": "[TaF₅(OH)]⁻ + HF ⇌ [TaF₆]⁻ + H₂O", "known_error": "We found too few measured constants of this sort to check it. As a rough guide, this is the check of our binding constants. Against 553 binding constants that were measured, or follow from measured constants, ωB97M-V's values with 12 outer waters were 2.5 powers of ten off on average (50% of their mean size), with a mean error of +1.8.", "scatter": "Independent searches of one solute's outer waters scatter by about 6 kJ/mol, which here is a standard deviation of about 1.5 in the value.", "log₁₀ K of exchange": {"ωB97M-V": 1.2, "PBE0-D3(BJ)": 0.3, "r²SCAN-D4": -0.4, "CCSD(T)": 1.3}, "agreement": "The 4 methods differ in sign, and span 1.7, or 142% of ωB97M-V's value. They share the structures and the model of the water, whose errors aren't in that spread."}, {"model": "with no outer waters", "equation": "[TaF₅(OH)]⁻ + HF ⇌ [TaF₆]⁻ + H₂O", "known_error": "We found too few measured constants of this sort to check it. As a rough guide, this is the check of our binding constants. Against 553 binding constants that were measured, or follow from measured constants, ωB97M-V's values with no outer waters were 9.3 powers of ten off on average (185% of their mean size), with a mean error of +9.3.", "log₁₀ K of exchange": {"ωB97M-V": 7.5, "PBE0-D3(BJ)": 7.3, "r²SCAN-D4": 8.2, "LC-ωPBE-D3(BJ)": 7.8, "CCSD(T)": 7.5}, "agreement": "The 5 methods agree in sign, and span 0.9, or 12% of ωB97M-V's value. They share the structures and the model of the water, whose errors aren't in that spread.", "in_another_continuum": {"ωB97M-V in C-PCM": 6.8}}], "free_energy's_parts_kJ_per_mol": {"ωB97M-V energy in a vacuum": -86.7, "ωB97M-V SMD solvation": 26.8, "B3LYP-D4 nuclear motion, with spin and symmetry": 17.3, "total with no outer waters": -42.7, "ωB97M-V change to the model with outer waters": 35.7, "total with 12 outer waters": -6.9}, "species": [{"species": "[TaF₅(OH)]⁻", "spin": "singlet", "coordination_number": 6, "shape": "octahedral", "opposite_each_other": ["F and F", "F and F", "F and OH"], "bonds_to_the_centre": [{"donor": "F", "B3LYP-D4_lengths_Å": [1.941, 1.942, 1.942, 1.942, 1.96], "ωB97M-V_bond_orders": [0.67, 0.67, 0.67, 0.67, 0.62]}, {"donor": "OH", "B3LYP-D4_lengths_Å": [1.88], "ωB97M-V_bond_orders": [1.02]}], "ωB97M-V_charges_e": {"Ta": 2.17, "F, on average": -0.57, "OH": -0.33}, "most_positive_proton": {"on": "O", "ωB97M-V_charge_e": 0.435, "B3LYP-D4_bond_length_Å": 0.963}, "ωB97M-V_levels_eV": {"highest filled": -12.022, "lowest empty": 0.917}, "ωB97M-V_dipole_D": 5.39, "ωB97M-V_SMD_solvation_energy_kJ_per_mol": -230.0, "CCSD_T1_diagnostic": 0.0175, "B3LYP-D4_zero_point_energy_kJ_per_mol": 57.4, "symmetry_number": 4, "searched": {"relaxations by the learned potential": 704, "constitutions ranked by DFT": 14, "forms that DFT began to relax": 8}, "its_clusters_with_outer_waters": [{"hydrogen_bonds_given_to_the_outer_waters": 1, "hydrogen_bonds_taken_from_them": 4, "ωB97M-V_charge_on_them_e": -0.02, "B3LYP-D4_bonds_to_the_centre_Å": {"F": [1.931, 1.95, 1.953, 1.955, 1.968], "OH": [1.879]}, "ωB97M-V_chemical_potential_less_that_with_no_outer_waters_kJ_per_mol": 10.0}]}, {"species": "HF", "spin": "singlet", "most_positive_proton": {"on": "F", "ωB97M-V_charge_e": 0.511, "B3LYP-D4_bond_length_Å": 0.936}, "ωB97M-V_most_negative_donor's_charge_e": -0.51, "ωB97M-V_levels_eV": {"highest filled": -14.327, "lowest empty": 2.126}, "ωB97M-V_dipole_D": 2.17, "ωB97M-V_SMD_solvation_energy_kJ_per_mol": -17.9, "CCSD_T1_diagnostic": 0.01, "B3LYP-D4_zero_point_energy_kJ_per_mol": 23.4, "symmetry_number": 1, "searched": {"relaxations by the learned potential": 88, "constitutions ranked by DFT": 1, "forms that DFT began to relax": 1}, "its_clusters_with_outer_waters": [{"hydrogen_bonds_given_to_the_outer_waters": 1, "hydrogen_bonds_taken_from_them": 2, "ωB97M-V_charge_on_them_e": 0.17, "ωB97M-V_chemical_potential_less_that_with_no_outer_waters_kJ_per_mol": -12.1}, {"hydrogen_bonds_given_to_the_outer_waters": 1, "hydrogen_bonds_taken_from_them": 1, "ωB97M-V_charge_on_them_e": 0.16, "ωB97M-V_chemical_potential_less_that_with_no_outer_waters_kJ_per_mol": -9.1}, {"hydrogen_bonds_given_to_the_outer_waters": 1, "hydrogen_bonds_taken_from_them": 2, "ωB97M-V_charge_on_them_e": 0.17, "ωB97M-V_chemical_potential_less_that_with_no_outer_waters_kJ_per_mol": -8.6}]}, {"species": "[TaF₆]⁻", "spin": "singlet", "coordination_number": 6, "shape": "octahedral", "bonds_to_the_centre": [{"donor": "F", "B3LYP-D4_lengths_Å": [1.926, 1.926, 1.926, 1.926, 1.926, 1.926], "ωB97M-V_bond_orders": [0.7, 0.7, 0.7, 0.7, 0.7, 0.7]}], "ωB97M-V_charges_e": {"Ta": 2.26, "F, on average": -0.54}, "ωB97M-V_levels_eV": {"highest filled": -13.323, "lowest empty": 0.944}, "ωB97M-V_dipole_D": 0.01, "ωB97M-V_SMD_solvation_energy_kJ_per_mol": -190.4, "CCSD_T1_diagnostic": 0.0177, "B3LYP-D4_zero_point_energy_kJ_per_mol": 30.6, "B3LYP-D4_symmetric_stretch_of_the_bonds_to_the_centre_cm⁻¹": 661, "symmetry_number": 24, "searched": {"relaxations by the learned potential": 704, "constitutions ranked by DFT": 13, "forms that DFT began to relax": 4}, "B3LYP-D4_harmonic_wavenumbers_cm⁻¹": "119 121 122 186 186 189 242 245 245 560 560 561 561 562 662", "B3LYP-D4_atoms_Å": "Ta 0.000 0.000 0.000; F 0.542 0.427 1.798; F 1.801 -0.539 -0.418; F -0.543 -0.428 -1.797; F -1.801 0.540 0.416; F 0.414 1.799 -0.551; F -0.412 -1.799 0.551", "its_clusters_with_outer_waters": [{"hydrogen_bonds_given_to_the_outer_waters": 0, "hydrogen_bonds_taken_from_them": 5, "ωB97M-V_charge_on_them_e": -0.15, "B3LYP-D4_bonds_to_the_centre_Å": {"F": [1.909, 1.913, 1.927, 1.929, 1.93, 1.944]}, "ωB97M-V_chemical_potential_less_that_with_no_outer_waters_kJ_per_mol": 26.8}], "the_first_cluster's_B3LYP-D4_atoms_Å": "Ta 0.000 0.000 0.000; F 0.016 0.409 1.865; F 1.887 0.282 -0.133; F -0.052 -0.417 -1.898; F -1.904 -0.308 0.072; F -0.322 1.850 -0.432; F 0.302 -1.869 0.370; O -3.914 2.048 -3.150; H -4.528 2.796 -3.089; H -3.003 2.435 -3.027; O 1.420 0.120 -4.353; H 1.035 -0.611 -4.903; H 1.083 -0.055 -3.458; O 0.089 2.408 -4.995; H 0.758 3.086 -5.171; H 0.604 1.584 -4.792; O -4.340 -0.096 -1.446; H -4.193 0.717 -1.984; H -3.539 -0.181 -0.901; O -0.066 -4.648 -3.166; H 0.409 -4.526 -2.312; H -0.624 -3.842 -3.264; O 0.212 -1.898 -5.754; H -0.479 -2.029 -5.063; H 0.770 -2.706 -5.676; O -1.456 -2.281 -3.572; H -1.100 -1.619 -2.954; H -2.439 -2.128 -3.593; O 1.292 -4.299 -0.747; H 0.986 -3.465 -0.347; H 2.239 -4.161 -0.906; O -1.441 3.041 -2.819; H -1.017 2.646 -2.038; H -0.858 2.807 -3.586; O -4.112 -1.781 -3.647; H -4.149 -1.082 -4.342; H -4.236 -1.271 -2.811; O 1.623 -4.268 -5.276; H 2.512 -4.091 -4.934; H 1.070 -4.455 -4.472; O -4.045 0.409 -5.365; H -4.850 0.604 -5.868; H -4.033 1.070 -4.631"}], "run_times": ["a search by a learned potential (OrbMol-v2, with a cheap continuum), with single points by B3LYP-D4 in C-PCM water in PySCF, 4 runs (2 to 13 atoms): 18 to 101 s each on 8 vCPUs (AMD EPYC).", "relaxation of the likeliest forms by B3LYP-D4 in C-PCM water, in PySCF, 2 runs (10 to 11 atoms): 107 to 174 s each on 8 vCPUs (AMD EPYC, Intel Xeon).", "a search by a learned potential (OrbMol-v2, with a cheap continuum), with single points and forces by B3LYP-D4 in C-PCM water in PySCF, 2 runs (11 to 13 atoms): 76 to 93 s each on 8 vCPUs (AMD EPYC).", "a search by a learned potential (OrbMol-v2, with a cheap continuum and a closed-shell stand-in for the centre), with single points by B3LYP-D4 in C-PCM water in PySCF (11 atoms): 83 s on 8 vCPUs (Intel Xeon).", "relaxation of the likeliest forms by B3LYP-D4 in C-PCM water, in PySCF, 4 runs (2 to 8 atoms): 16 to 176 s each on 4 vCPUs (AMD EPYC).", "a search by a learned potential (OrbMol-v2, with a cheap continuum and a closed-shell stand-in for the centre), with single points and forces by B3LYP-D4 in C-PCM water in PySCF, 3 runs (10 to 11 atoms): 66 to 82 s each on 8 vCPUs (AMD EPYC).", "vibrations by B3LYP-D4 in C-PCM water, in PySCF, 4 runs (2 to 8 atoms): 5 to 161 s each on 4 vCPUs (AMD EPYC).", "def2-TZVPD single points in PySCF, in four functionals in SMD water, and in ωB97M-V also in C-PCM and a vacuum, 7 runs (2 to 8 atoms): 9 to 143 s each on 4 vCPUs (AMD EPYC).", "a search for forms with more bound waters by a learned potential (OrbMol-v2, with a cheap continuum), with single points by B3LYP-D4 in C-PCM water in PySCF, 2 runs (10 to 11 atoms): 22 to 28 s each on 8 vCPUs (AMD EPYC).", "a search of outer waters by a learned potential (OrbMol-v2, with a cheap continuum), 5 runs (38 to 44 atoms): 374 to 795 s each on 32 vCPUs (AMD EPYC, Intel Xeon).", "relaxation with outer waters by B3LYP-D4 in C-PCM water, in PySCF, 7 runs (38 to 44 atoms): 313 to 911 s each on 16 vCPUs (AMD EPYC, Intel Xeon).", "a search of outer waters by a learned potential (OrbMol-v2, with a cheap continuum), with a closed-shell stand-in for the centre, 2 runs (43 to 44 atoms): 896 to 1,089 s each on 32 vCPUs (AMD EPYC).", "vibrations with outer waters by B3LYP-D4 in C-PCM water, in PySCF, 5 runs (38 to 44 atoms): 856 to 2,495 s each on 32 vCPUs (AMD EPYC).", "def2-TZVPD single points in PySCF, in three functionals in SMD water, 2 runs (43 to 44 atoms): 808 to 945 s each on 16 vCPUs (AMD EPYC, Intel Xeon).", "def2-TZVPD single points in PySCF, in three functionals in SMD water, 3 runs (38 atoms): 551 to 857 s each on 8 vCPUs (AMD EPYC, Intel Xeon)."]}